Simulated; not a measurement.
{"formula": "Y3Rh2In3", "space_group": "P-62m", "property": "plasma frequency and Fermi velocity", "method": {"name": "r²SCAN", "program": "The DFT code and BoltzTraP2 26.3.1", "known_error": "In our tests on 28 metals, its plasma frequencies missed the measured ones by 13% in the median and were mostly too high, most of all in the magnets Fe and FeSn, at 1.7 and 2.6 times the measured."}, "notes": ["BoltzTraP2 interpolated the bands from 11250 irreducible k-points. The sums over the Fermi surface are at 300 K, without spin–orbit coupling. The plasma frequency is Drude's, unscreened. All electrons are taken to have one mean free path λ, which isn't calculated. Correlations that make electrons heavier are left out."], "values": {"plasma_frequency_eV": 3.93, "rms_fermi_velocity_1e5_m_per_s": 4.75, "resistivity_times_mean_free_path_1e-16_ohm_m2": 16.8, "lowest_plasma_frequency_eV": 3.3, "highest_plasma_frequency_eV": 4.95, "resistivity_times_mean_free_path_along_best_axis_1e-16_ohm_m2": 12.0, "resistivity_times_mean_free_path_along_worst_axis_1e-16_ohm_m2": 21.0}, "structure": {"cell": {"a": 7.527, "c": 3.714}, "sites": [["Y", "3f", 0.4194, 0, 0], ["Rh", "2d", "1/3", "2/3", 0.5], ["In", "3g", 0.7637, 0, 0.5]], "relaxed_in": "r²SCAN", "starting_structure": "a calculated one from the Alexandria database"}, "ground_state": {"method": "r²SCAN", "program": "dft", "energy_above_hull_meV_per_atom": 42, "magnetic_order": "none"}, "notes_on_the_results": {"notes": ["The plasma frequency is 3.30 eV in the ab plane and 4.95 along c, with a root mean square of 3.93. On their own k-mesh, these sums have 0.60 states per eV and atom at the Fermi level.", "The resistivity times λ is 21.0 × 10⁻¹⁶ Ω m² in the ab plane and 12.0 along c, with a harmonic mean of 16.8."]}, "run_times": {"this_property": ["r²SCAN single point with band energies, 2 runs (8 atoms, 297 k-points): 18 s (bands at 49 k-points) and 28 s (bands at 120 k-points) on 4 vCPUs (AMD EPYC).", "r²SCAN single point with band energies, 18 runs (8 atoms, 297 k-points): from 12 s (bands at 247 k-points) to 74 s (bands at 1,875 k-points) on 16 vCPUs (AMD EPYC), summing to 11 min.", "BoltzTraP2, band interpolation and Boltzmann transport, 5 runs (8 atoms, 7 bands): from 5 s (49 irreducible k-points) to 24 s (1,525 irreducible k-points) on 4 vCPUs (AMD EPYC), summing to 53 s.", "BoltzTraP2, band interpolation and Boltzmann transport, 2 runs (8 atoms, 7 bands): 1.8 min (3,990 irreducible k-points) and 14 min (11,250 irreducible k-points) on 32 vCPUs (Intel Xeon).", "Together these used 11 vCPU-hours."]}}